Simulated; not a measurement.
{"series": "A free film of θ (C2/m) Al2O3 with (001) faces, 6 layers of cations thick, in a 2×1 cell, at its crystal's own lattice, with n × (O replaced by 2 F) on each face of the cell", "what_changes": "the number n", "about": "These values are gathered from the members' own records, and the series may have further members that aren't given here. A pair of members is compared in the methods that have both. The methods disagree on it if two put it in opposite orders, each by more than any stated margin, and it's otherwise too close to tell if one is within that margin. Signs are counted likewise. A percentage is null where the mean size is within the margin. Agreement between methods doesn't show that they're right.", "quantities": [{"quantity": "the mean surface energy of its two faces, against free HF and H2O at 0 K, in J/m²", "methods_and_checks": ["Single points, in VASP unless another code is named, on r²SCAN+rVV10 structures that the learned potential PET-MAD searched, at 0 K with static nuclei. One-shot HSE06 is HSE06's energy and levels on r²SCAN+rVV10's orbitals, without self-consistency. It hasn't been checked against measurements. A search with twice the effort, from another seed, found a lower form, by over 0.02 J/m², in 3 of 34 films with an ending or moved ions that keep their phase. The largest gain was 0.09 J/m², or 8% of their mean surface energy. The records give the forms so found, but a film with no such start may have missed as much."], "members": [{"member": "n = 1", "note": "It lies on another cut of the crystal than the one that breaks the fewest bonds, on which it ended higher or left its phase. Like films may lie on either cut, and a difference between them can be mainly due to that.", "r²SCAN+rVV10": 0.661, "r²SCAN": 0.48, "PBEsol": 0.548, "LDA": 0.575, "one-shot HSE06": 0.441}, {"member": "n = 2", "note": "It lies on another cut of the crystal than the one that breaks the fewest bonds, on which it ended higher or left its phase. Like films may lie on either cut, and a difference between them can be mainly due to that.", "r²SCAN+rVV10": -0.977, "r²SCAN": -1.124, "PBEsol": -0.927, "LDA": -1.027, "one-shot HSE06": -1.038}], "agreement": {"margin": 0.02, "all methods": {"on_each_member's_sign": {"agree": 2, "disagree": 0}, "on_each_pair's_order": {"agree": 1, "disagree": 0}}, "r²SCAN against r²SCAN+rVV10": {"on_each_member's_sign": {"agree": 2, "disagree": 0}, "on_each_pair's_order": {"agree": 1, "disagree": 0}, "mean_difference": -0.164, "mean_absolute_difference_as_percent_of_the_mean_size": 20.0, "mean_absolute_difference_in_changes_between_members_as_percent_of_their_mean_size": 2.1}, "PBEsol against r²SCAN+rVV10": {"on_each_member's_sign": {"agree": 2, "disagree": 0}, "on_each_pair's_order": {"agree": 1, "disagree": 0}, "mean_difference": -0.0315, "mean_absolute_difference_as_percent_of_the_mean_size": 10.0, "mean_absolute_difference_in_changes_between_members_as_percent_of_their_mean_size": 10.0}, "LDA against r²SCAN+rVV10": {"on_each_member's_sign": {"agree": 2, "disagree": 0}, "on_each_pair's_order": {"agree": 1, "disagree": 0}, "mean_difference": -0.068, "mean_absolute_difference_as_percent_of_the_mean_size": 8.3, "mean_absolute_difference_in_changes_between_members_as_percent_of_their_mean_size": 2.2}, "one-shot HSE06 against r²SCAN+rVV10": {"on_each_member's_sign": {"agree": 2, "disagree": 0}, "on_each_pair's_order": {"agree": 1, "disagree": 0}, "mean_difference": -0.141, "mean_absolute_difference_as_percent_of_the_mean_size": 17.2, "mean_absolute_difference_in_changes_between_members_as_percent_of_their_mean_size": 9.7}}}, {"quantity": "the film's energy over the compound's usual crystal, against free HF and H2O at 0 K, in meV per cation", "methods_and_checks": ["Single points, in VASP unless another code is named, on r²SCAN+rVV10 structures that the learned potential PET-MAD searched, at 0 K with static nuclei. One-shot HSE06 is HSE06's energy and levels on r²SCAN+rVV10's orbitals, without self-consistency. It hasn't been checked against measurements. A search with twice the effort, from another seed, found a lower form, by over 0.02 J/m², in 3 of 34 films with an ending or moved ions that keep their phase. The largest gain was 0.09 J/m², or 8% of their mean surface energy. The records give the forms so found, but a film with no such start may have missed as much."], "members": [{"member": "n = 1", "note": "It lies on another cut of the crystal than the one that breaks the fewest bonds, on which it ended higher or left its phase. Like films may lie on either cut, and a difference between them can be mainly due to that.", "r²SCAN+rVV10": 194.4, "r²SCAN": 139.8, "PBEsol": 192.0, "LDA": 230.1, "one-shot HSE06": 123.6}, {"member": "n = 2", "note": "It lies on another cut of the crystal than the one that breaks the fewest bonds, on which it ended higher or left its phase. Like films may lie on either cut, and a difference between them can be mainly due to that.", "r²SCAN+rVV10": -96.8, "r²SCAN": -145.2, "PBEsol": -70.1, "LDA": -54.8, "one-shot HSE06": -139.3}], "agreement": {"margin": 3.0, "all methods": {"on_each_member's_sign": {"agree": 2, "disagree": 0}, "on_each_pair's_order": {"agree": 1, "disagree": 0}}, "r²SCAN against r²SCAN+rVV10": {"on_each_member's_sign": {"agree": 2, "disagree": 0}, "on_each_pair's_order": {"agree": 1, "disagree": 0}, "mean_difference": -51.5, "mean_absolute_difference_as_percent_of_the_mean_size": 35.4, "mean_absolute_difference_in_changes_between_members_as_percent_of_their_mean_size": 2.1}, "PBEsol against r²SCAN+rVV10": {"on_each_member's_sign": {"agree": 2, "disagree": 0}, "on_each_pair's_order": {"agree": 1, "disagree": 0}, "mean_difference": 12.1, "mean_absolute_difference_as_percent_of_the_mean_size": 10.0, "mean_absolute_difference_in_changes_between_members_as_percent_of_their_mean_size": 10.0}, "LDA against r²SCAN+rVV10": {"on_each_member's_sign": {"agree": 2, "disagree": 0}, "on_each_pair's_order": {"agree": 1, "disagree": 0}, "mean_difference": 38.8, "mean_absolute_difference_as_percent_of_the_mean_size": 26.7, "mean_absolute_difference_in_changes_between_members_as_percent_of_their_mean_size": 2.2}, "one-shot HSE06 against r²SCAN+rVV10": {"on_each_member's_sign": {"agree": 2, "disagree": 0}, "on_each_pair's_order": {"agree": 1, "disagree": 0}, "mean_difference": -56.7, "mean_absolute_difference_as_percent_of_the_mean_size": 38.9, "mean_absolute_difference_in_changes_between_members_as_percent_of_their_mean_size": 9.7}}}, {"quantity": "the film's gap, in eV", "methods_and_checks": ["Single points, in VASP unless another code is named, on r²SCAN+rVV10 structures that the learned potential PET-MAD searched, at 0 K with static nuclei. One-shot HSE06 is HSE06's energy and levels on r²SCAN+rVV10's orbitals, without self-consistency. The crystals' ionisation energies in HSE06, one-shot or self-consistent, against 9 from photoemission on oxides and GaN: 7% off on average (our mark is 10%), and 3 are too large in size; the changes between them are 71% off (mark 50%), and 24 of 27 go the right way. This missed our marks. A search with twice the effort, from another seed, found a lower form, by over 0.02 J/m², in 3 of 34 films with an ending or moved ions that keep their phase. The largest gain was 0.09 J/m², or 8% of their mean surface energy. The records give the forms so found, but a film with no such start may have missed as much. One-shot gaps are wider than self-consistent ones by 10% in TiO2, 32% in CeO2, and within 5% of them in our other compounds that had both."], "members": [{"member": "n = 1", "note": "It lies on another cut of the crystal than the one that breaks the fewest bonds, on which it ended higher or left its phase. Like films may lie on either cut, and a difference between them can be mainly due to that.", "r²SCAN+rVV10": 4.44, "one-shot HSE06": 5.51}, {"member": "n = 2", "note": "It lies on another cut of the crystal than the one that breaks the fewest bonds, on which it ended higher or left its phase. Like films may lie on either cut, and a difference between them can be mainly due to that.", "r²SCAN+rVV10": 5.74, "one-shot HSE06": 6.75}], "agreement": {"margin": 0.05, "one-shot HSE06 against r²SCAN+rVV10": {"on_each_member's_sign": {"agree": 2, "disagree": 0}, "on_each_pair's_order": {"agree": 1, "disagree": 0}, "mean_difference": 1.04, "mean_absolute_difference_as_percent_of_the_mean_size": 20.4, "mean_absolute_difference_in_changes_between_members_as_percent_of_their_mean_size": 4.6}}}, {"quantity": "the crystal's ionisation energy through the film's faces, as their mean, in eV", "methods_and_checks": ["Single points, in VASP unless another code is named, on r²SCAN+rVV10 structures that the learned potential PET-MAD searched, at 0 K with static nuclei. One-shot HSE06 is HSE06's energy and levels on r²SCAN+rVV10's orbitals, without self-consistency. The crystals' ionisation energies in HSE06, one-shot or self-consistent, against 9 from photoemission on oxides and GaN: 7% off on average (our mark is 10%), and 3 are too large in size; the changes between them are 71% off (mark 50%), and 24 of 27 go the right way. This missed our marks. A search with twice the effort, from another seed, found a lower form, by over 0.02 J/m², in 3 of 34 films with an ending or moved ions that keep their phase. The largest gain was 0.09 J/m², or 8% of their mean surface energy. The records give the forms so found, but a film with no such start may have missed as much. One-shot gaps are wider than self-consistent ones by 10% in TiO2, 32% in CeO2, and within 5% of them in our other compounds that had both."], "members": [{"member": "n = 1", "note": "It lies on another cut of the crystal than the one that breaks the fewest bonds, on which it ended higher or left its phase. Like films may lie on either cut, and a difference between them can be mainly due to that.", "r²SCAN+rVV10": 8.35, "one-shot HSE06": 9.2}, {"member": "n = 2", "note": "It lies on another cut of the crystal than the one that breaks the fewest bonds, on which it ended higher or left its phase. Like films may lie on either cut, and a difference between them can be mainly due to that.", "r²SCAN+rVV10": 8.44, "one-shot HSE06": 9.29}], "agreement": {"margin": 0.05, "one-shot HSE06 against r²SCAN+rVV10": {"on_each_member's_sign": {"agree": 2, "disagree": 0}, "on_each_pair's_order": {"agree": 1, "disagree": 0}, "mean_difference": 0.85, "mean_absolute_difference_as_percent_of_the_mean_size": 10.1, "mean_absolute_difference_in_changes_between_members_as_percent_of_their_mean_size": 0.0}}}, {"quantity": "the energy of the change from the bare film, against free HF and H2O at 0 K, in eV for each (O replaced by 2 F)", "methods_and_checks": ["Single points, in VASP unless another code is named, on r²SCAN+rVV10 structures that the learned potential PET-MAD searched, at 0 K with static nuclei. One-shot HSE06 is HSE06's energy and levels on r²SCAN+rVV10's orbitals, without self-consistency. It hasn't been checked against measurements. A search with twice the effort, from another seed, found a lower form, by over 0.02 J/m², in 3 of 34 films with an ending or moved ions that keep their phase. The largest gain was 0.09 J/m², or 8% of their mean surface energy. The records give the forms so found, but a film with no such start may have missed as much."], "members": [{"member": "n = 1", "note": "It lies on another cut of the crystal than the one that breaks the fewest bonds, on which it ended higher or left its phase. Like films may lie on either cut, and a difference between them can be mainly due to that.", "r²SCAN+rVV10": -2.781, "r²SCAN": -2.707, "PBEsol": -2.479, "LDA": -2.837, "one-shot HSE06": -2.482}, {"member": "n = 2", "note": "It lies on another cut of the crystal than the one that breaks the fewest bonds, on which it ended higher or left its phase. Like films may lie on either cut, and a difference between them can be mainly due to that.", "r²SCAN+rVV10": -3.138, "r²SCAN": -3.063, "PBEsol": -2.812, "LDA": -3.128, "one-shot HSE06": -2.818}], "agreement": {"margin": 0.03, "all methods": {"on_each_member's_sign": {"agree": 2, "disagree": 0}, "on_each_pair's_order": {"agree": 1, "disagree": 0}}, "r²SCAN against r²SCAN+rVV10": {"on_each_member's_sign": {"agree": 2, "disagree": 0}, "on_each_pair's_order": {"agree": 1, "disagree": 0}, "mean_difference": 0.0745, "mean_absolute_difference_as_percent_of_the_mean_size": 2.5, "mean_absolute_difference_in_changes_between_members_as_percent_of_their_mean_size": 0.3}, "PBEsol against r²SCAN+rVV10": {"on_each_member's_sign": {"agree": 2, "disagree": 0}, "on_each_pair's_order": {"agree": 1, "disagree": 0}, "mean_difference": 0.314, "mean_absolute_difference_as_percent_of_the_mean_size": 10.6, "mean_absolute_difference_in_changes_between_members_as_percent_of_their_mean_size": 6.7}, "LDA against r²SCAN+rVV10": {"on_each_member's_sign": {"agree": 2, "disagree": 0}, "on_each_pair's_order": {"agree": 1, "disagree": 0}, "mean_difference": -0.023, "mean_absolute_difference_as_percent_of_the_mean_size": 1.1, "mean_absolute_difference_in_changes_between_members_as_percent_of_their_mean_size": 18.5}, "one-shot HSE06 against r²SCAN+rVV10": {"on_each_member's_sign": {"agree": 2, "disagree": 0}, "on_each_pair's_order": {"agree": 1, "disagree": 0}, "mean_difference": 0.309, "mean_absolute_difference_as_percent_of_the_mean_size": 10.5, "mean_absolute_difference_in_changes_between_members_as_percent_of_their_mean_size": 5.9}}}, {"quantity": "the mean surface stress, in N/m", "methods_and_checks": ["Single points, in VASP unless another code is named, on r²SCAN+rVV10 structures that the learned potential PET-MAD searched, at 0 K with static nuclei. One-shot HSE06 is HSE06's energy and levels on r²SCAN+rVV10's orbitals, without self-consistency. It hasn't been checked against measurements. A search with twice the effort, from another seed, found a lower form, by over 0.02 J/m², in 3 of 34 films with an ending or moved ions that keep their phase. The largest gain was 0.09 J/m², or 8% of their mean surface energy. The records give the forms so found, but a film with no such start may have missed as much."], "members": [{"member": "n = 1", "note": "It lies on another cut of the crystal than the one that breaks the fewest bonds, on which it ended higher or left its phase. Like films may lie on either cut, and a difference between them can be mainly due to that.", "r²SCAN+rVV10": -2.29}, {"member": "n = 2", "note": "It lies on another cut of the crystal than the one that breaks the fewest bonds, on which it ended higher or left its phase. Like films may lie on either cut, and a difference between them can be mainly due to that.", "r²SCAN+rVV10": -0.71}]}]}